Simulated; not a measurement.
{"material": "amorphous Ge₀.₈Si₀.₂O₂ on Si", "family": "amorphous insulators on silicon, germanium and other cubic channels", "design": {"channel": "Si", "host": "Ge", "guest": "Si", "share": 0.2, "nitrogen": 0}, "what": "one periodic stack of amorphous Ge₀.₈Si₀.₂O₂ and Si(001), with two interfaces", "formula": "Ge32O96Si96", "method": "A stack is periodic, with two abrupt interfaces on Si(001), and has no native oxide, interlayer, hydrogen or fixed charge. The insulator has just enough extra anions to take the electrons of the faces' cut bonds. The insulator was melted and quenched between the faces by the learned potential PET-MAD, with every mass set to 25 u, under restraints that keep the channel whole, its back bonds free of anions, the anions apart and the film unpolarised. Then r²SCAN relaxed it for up to about eight steps at one k-point, with the channel's inner planes held, and lined up the two sides by the potentials at their atoms. The insulator's edges are medians over 6 cells of the glass alone, which PET-MAD quenched and r²SCAN relaxed. They are from PBE0 with 1/ε∞ of exact exchange, in one snapshot of PET-MAD's zero-point and 300 K vibrations. The channel's edges are HSE06's at r²SCAN's lattice, with the valence edge raised as spin–orbit coupling raises r²SCAN's. The code is our DFT code, but for the channel's lattice and spin–orbit shift and the glass's ε∞, which are VASP's.", "check_against_measurements": {"summary": "This method failed its check, against internal photoemission from one group on 12 channels and photoemission from seven groups on silicon. Between channels, a change in the insulator's conduction edge over the channel's valence edge was 0.68 eV off (root mean square), where 0.5 was allowed and predicting no change gives 0.70. A change of insulator was 0.69 eV off for electrons, against 0.64, and 0.87 for holes, against 0.92. Without silica, both were about twice as far off as predicting no change. Against internal photoemission, the conduction edges of insulators other than silica lay 0.5 eV too low on silicon, on average, and 0.5 eV too high on germanium. Barriers for holes were 0.7 eV too high on average, and Al₂O₃'s and HfO₂'s on silicon 0.9 to 2.3 eV too high. Nine of the alloy channels weren't compared, SiGe among them. The channel's gap, which the barrier for electrons subtracts, is unchecked, as are the density, the permittivity and the bonds.", "properties": {}}, "caveats": ["The potential feels no long-range field, and it sets where the ions near the interface end up, and so the interface's dipole. Melting eight pairs again in r²SCAN moved their mean barriers by up to 0.7 eV, and the standard errors leave that out.", "A stack has a gap if r²SCAN gives it over 0.3 eV at its one k-point. The others are averaged in, and the mean is unsound if they are the majority.", "By our own rule, a cell is partly crystallised if its cations' strongest Bragg peak is over half a perfect crystal's. Glassy ones have 0.15 to 0.4 of it, and some lie between.", "The hybrid's gaps of these glasses can miss those of real films by about 2 eV either way. Silica's is 9.9 eV against a measured 8.9 (Afanas'ev and Stesmans, 2000)."], "this_stack": {"electron_barrier_ev": 1.637, "hole_barrier_ev": 4.382, "r2scan_gap_at_one_k_point_ev": 0.444}, "mean_of_all_stacks": {"electron_barrier_ev": null, "hole_barrier_ev": null, "percent_with_a_gap": 40.0}, "partly_crystallised": false, "strongest_bragg_peak_of_the_cations": 0.218, "mean_atom_of_the_channel_faces": {"bonds_to_insulator_anions": 2.062, "bonds_to_insulator_cations": 0.0, "bonds_along_the_face": 0.0, "share_with_under_four_bonds": 0.0}, "largest_force_left_ev_angstrom": 0.518, "quench_ps": 15.0, "structure_from_learned_potential": {"lattice_angstrom": [[10.88, 0.0, 0.0], [0.0, 10.88, 0.0], [0.0, 0.0, 31.754]], "sites_fractional": [["Si", 0.9594, 0.9862, 0.4276], ["Si", 0.2703, 0.2643, 0.4243], ["Si", 0.0198, 0.5398, 0.424], ["Si", 0.2394, 0.7335, 0.4287], ["Si", 0.5487, 0.0344, 0.4276], ["Si", 0.7538, 0.2435, 0.4234], ["Si", 0.4775, 0.4763, 0.432], ["Si", 0.7566, 0.7744, 0.4252], ["Si", 0.122, 0.3784, 0.3863], ["Si", 0.3844, 0.1219, 0.3865], ["Si", 0.1266, 0.8842, 0.3907], ["Si", 0.3812, 0.6259, 0.3869], ["Si", 0.6295, 0.384, 0.3873], ["Si", 0.8768, 0.1264, 0.3795], ["Si", 0.626, 0.8836, 0.3815], ["Si", 0.8714, 0.635, 0.3832], ["Si", 0.0045, 0.2544, 0.3416], ["Si", 0.2524, 0.0004, 0.3447], ["Si", 0.0045, 0.7595, 0.3433], ["Si", 0.2521, 0.502, 0.3433], ["Si", 0.5052, 0.2537, 0.3436], ["Si", 0.7517, 0.0018, 0.3391], ["Si", 0.4998, 0.7512, 0.3428], ["Si", 0.751, 0.5027, 0.3425], ["Si", 0.125, 0.125, 0.2998], ["Si", 0.375, 0.375, 0.2998], ["Si", 0.125, 0.625, 0.2998], ["Si", 0.375, 0.875, 0.2998], ["Si", 0.625, 0.125, 0.2998], ["Si", 0.875, 0.375, 0.2998], ["Si", 0.625, 0.625, 0.2998], ["Si", 0.875, 0.875, 0.2998], ["Si", 0.0, 0.0, 0.257], ["Si", 0.25, 0.25, 0.257], ["Si", 0.0, 0.5, 0.257], ["Si", 0.25, 0.75, 0.257], ["Si", 0.5, 0.0, 0.257], ["Si", 0.75, 0.25, 0.257], ["Si", 0.5, 0.5, 0.257], ["Si", 0.75, 0.75, 0.257], ["Si", 0.125, 0.375, 0.2141], ["Si", 0.375, 0.125, 0.2141], ["Si", 0.125, 0.875, 0.2141], ["Si", 0.375, 0.625, 0.2141], ["Si", 0.625, 0.375, 0.2141], ["Si", 0.875, 0.125, 0.2141], ["Si", 0.625, 0.875, 0.2141], ["Si", 0.875, 0.625, 0.2141], ["Si", 0.0, 0.25, 0.1713], ["Si", 0.25, 0.0, 0.1713], ["Si", 0.0, 0.75, 0.1713], ["Si", 0.25, 0.5, 0.1713], ["Si", 0.5, 0.25, 0.1713], ["Si", 0.75, 0.0, 0.1713], ["Si", 0.5, 0.75, 0.1713], ["Si", 0.75, 0.5, 0.1713], ["Si", 0.125, 0.125, 0.1285], ["Si", 0.375, 0.375, 0.1285], ["Si", 0.125, 0.625, 0.1285], ["Si", 0.375, 0.875, 0.1285], ["Si", 0.625, 0.125, 0.1285], ["Si", 0.875, 0.375, 0.1285], ["Si", 0.625, 0.625, 0.1285], ["Si", 0.875, 0.875, 0.1285], ["Si", 0.9976, 0.0056, 0.0869], ["Si", 0.2477, 0.2579, 0.0849], ["Si", 0.9921, 0.5001, 0.0851], ["Si", 0.2542, 0.7486, 0.0868], ["Si", 0.5024, 0.0029, 0.0822], ["Si", 0.7538, 0.2484, 0.0824], ["Si", 0.499, 0.499, 0.0834], ["Si", 0.7421, 0.7546, 0.0849], ["Si", 0.1198, 0.3824, 0.0414], ["Si", 0.3779, 0.1411, 0.0412], ["Si", 0.1323, 0.884, 0.0489], ["Si", 0.3707, 0.6271, 0.0411], ["Si", 0.6315, 0.3789, 0.0392], ["Si", 0.8821, 0.1209, 0.0381], ["Si", 0.622, 0.8712, 0.0368], ["Si", 0.8624, 0.6245, 0.0427], ["Si", 0.0354, 0.2264, 0.9955], ["Si", 0.2396, 0.0195, 0.0035], ["Si", 0.005, 0.7545, 0.0114], ["Si", 0.2058, 0.5439, 0.9976], ["Si", 0.5147, 0.2527, 0.994], ["Si", 0.7999, 0.9533, 0.9961], ["Si", 0.4926, 0.7339, 0.9826], ["Si", 0.7123, 0.5366, 0.9928], ["O", 0.1112, 0.6627, 0.9909], ["O", 0.1891, 0.9967, 0.6116], ["O", 0.8403, 0.4628, 0.863], ["O", 0.1339, 0.1154, 0.9885], ["Ge", 0.3415, 0.2641, 0.7003], ["Ge", 0.1192, 0.3883, 0.9233], ["Ge", 0.6446, 0.7587, 0.817], ["Ge", 0.9278, 0.3866, 0.4956], ["O", 0.9668, 0.1803, 0.7394], ["O", 0.2331, 0.2132, 0.4704], ["O", 0.8514, 0.9662, 0.6149], ["Ge", 0.2914, 0.0325, 0.807], ["O", 0.7564, 0.9208, 0.5321], ["O", 0.9076, 0.4184, 0.6621], ["O", 0.6999, 0.1095, 0.7591], ["O", 0.1318, 0.6318, 0.4366], ["Ge", 0.4237, 0.4581, 0.6279], ["Ge", 0.2981, 0.0083, 0.6516], ["O", 0.8367, 0.413, 0.5386], ["O", 0.3745, 0.8683, 0.8896], ["O", 0.7839, 0.0069, 0.9478], ["O", 0.4239, 0.914, 0.6368], ["O", 0.8405, 0.9793, 0.7], ["O", 0.993, 0.8859, 0.8534], ["O", 0.3557, 0.7129, 0.9578], ["Si", 0.3052, 0.2415, 0.8695], ["O", 0.4642, 0.2398, 0.7359], ["O", 0.5791, 0.1261, 0.9758], ["O", 0.5363, 0.5426, 0.7367], ["O", 0.1392, 0.7538, 0.7406], ["Ge", 0.0367, 0.7856, 0.8936], ["O", 0.3727, 0.3713, 0.4275], ["O", 0.309, 0.5419, 0.6023], ["O", 0.9279, 0.6708, 0.6584], ["O", 0.5745, 0.7706, 0.8657], ["O", 0.1882, 0.0979, 0.771], ["O", 0.3438, 0.1594, 0.658], ["O", 0.9495, 0.0582, 0.4729], ["O", 0.7671, 0.8585, 0.8176], ["O", 0.912, 0.7532, 0.5771], ["O", 0.0538, 0.5753, 0.5941], ["O", 0.2627, 0.8764, 0.8095], ["Ge", 0.5362, 0.1024, 0.7539], ["O", 0.1903, 0.2765, 0.7187], ["O", 0.5818, 0.4501, 0.8696], ["O", 0.2268, 0.739, 0.5575], ["O", 0.2331, 0.2734, 0.9118], ["Ge", 0.8812, 0.5388, 0.9099], ["O", 0.1035, 0.8642, 0.9367], ["O", 0.6808, 0.7503, 0.47], ["O", 0.5484, 0.5597, 0.6396], ["O", 0.9542, 0.7164, 0.7946], ["O", 0.8468, 0.2913, 0.46], ["Si", 0.796, 0.037, 0.656], ["O", 0.9028, 0.8446, 0.9872], ["O", 0.0115, 0.51, 0.9377], ["O", 0.6986, 0.3814, 0.7872], ["Ge", 0.7806, 0.3225, 0.6561], ["O", 0.5547, 0.8272, 0.9469], ["O", 0.6532, 0.7736, 0.5955], ["O", 0.7008, 0.3268, 0.6079], ["O", 0.5439, 0.7857, 0.775], ["O", 0.2582, 0.1078, 0.8538], ["Ge", 0.5472, 0.92, 0.6727], ["O", 0.5054, 0.4997, 0.4802], ["O", 0.5336, 0.9704, 0.474], ["O", 0.5995, 0.306, 0.5226], ["Si", 0.2142, 0.2913, 0.5147], ["Ge", 0.8554, 0.0646, 0.7471], ["Ge", 0.5234, 0.701, 0.728], ["O", 0.0171, 0.9954, 0.5503], ["Ge", 0.1961, 0.6502, 0.603], ["O", 0.1619, 0.5489, 0.8027], ["O", 0.8677, 0.8702, 0.4363], ["O", 0.2736, 0.9716, 0.5248], ["Ge", 0.888, 0.0422, 0.5235], ["O", 0.9408, 0.5209, 0.4669], ["O", 0.489, 0.9921, 0.7171], ["Si", 0.915, 0.8534, 0.8113], ["O", 0.6099, 0.7788, 0.6883], ["O", 0.2007, 0.1962, 0.5535], ["O", 0.1892, 0.727, 0.8832], ["O", 0.6516, 0.1401, 0.4378], ["O", 0.691, 0.2336, 0.9055], ["O", 0.0781, 0.3519, 0.508], ["O", 0.793, 0.5619, 0.6021], ["O", 0.6953, 0.6109, 0.8093], ["Ge", 0.5554, 0.3238, 0.9021], ["Ge", 0.1707, 0.041, 0.5602], ["O", 0.4519, 0.0602, 0.7984], ["O", 0.3062, 0.774, 0.4719], ["Ge", 0.4844, 0.4229, 0.5336], ["Ge", 0.0708, 0.6362, 0.7687], ["Ge", 0.2651, 0.8284, 0.9317], ["O", 0.3751, 0.7108, 0.7079], ["O", 0.4603, 0.3605, 0.5867], ["Ge", 0.6716, 0.4561, 0.7385], ["O", 0.9017, 0.6974, 0.8976], ["Ge", 0.3242, 0.8196, 0.5246], ["Ge", 0.6609, 0.0922, 0.9294], ["O", 0.5894, 0.6183, 0.9826], ["O", 0.3247, 0.3884, 0.5187], ["Si", 0.1065, 0.2152, 0.7564], ["O", 0.0128, 0.2815, 0.9492], ["O", 0.183, 0.7358, 0.6488], ["O", 0.6777, 0.344, 0.6979], ["O", 0.0852, 0.4239, 0.869], ["Ge", 0.3175, 0.745, 0.8397], ["O", 0.7614, 0.5045, 0.9456], ["O", 0.4522, 0.2306, 0.8762], ["O", 0.0264, 0.5297, 0.7304], ["Ge", 0.9093, 0.5498, 0.6944], ["Ge", 0.6075, 0.8564, 0.5031], ["Si", 0.5241, 0.8694, 0.8994], ["O", 0.5836, 0.0033, 0.8923], ["Ge", 0.7284, 0.3022, 0.5548], ["Ge", 0.7894, 0.8502, 0.5849], ["O", 0.5714, 0.5589, 0.5509], ["Ge", 0.7044, 0.4698, 0.8344], ["O", 0.4956, 0.3453, 0.9532], ["O", 0.9383, 0.9664, 0.7793], ["O", 0.3112, 0.9547, 0.9648], ["Si", 0.9231, 0.634, 0.6084], ["O", 0.0812, 0.3187, 0.7922], ["O", 0.7751, 0.5717, 0.7227], ["O", 0.2861, 0.3482, 0.833], ["Ge", 0.2353, 0.7811, 0.6987], ["O", 0.2334, 0.4718, 0.9544], ["O", 0.6491, 0.0226, 0.6491], ["O", 0.8123, 0.1664, 0.5432], ["O", 0.2321, 0.9418, 0.6959], ["O", 0.4855, 0.8061, 0.534], ["O", 0.8431, 0.1763, 0.6539], ["Ge", 0.6387, 0.6079, 0.5973], ["O", 0.371, 0.4047, 0.6757], ["Si", 0.1523, 0.4105, 0.8243]]}, "structure_after_r2scan": {"lattice_angstrom": [[10.88, 0.0, 0.0], [0.0, 10.88, 0.0], [0.0, 0.0, 31.754]], "sites_fractional": [["Si", 0.9585, 0.9779, 0.4276], ["Si", 0.2686, 0.2547, 0.4238], ["Si", 0.0177, 0.5332, 0.4261], ["Si", 0.2344, 0.7242, 0.4301], ["Si", 0.5477, 0.0246, 0.4281], ["Si", 0.75, 0.2328, 0.4244], ["Si", 0.4747, 0.4661, 0.4337], ["Si", 0.7587, 0.7677, 0.424], ["Si", 0.12, 0.3731, 0.3876], ["Si", 0.3851, 0.1152, 0.3866], ["Si", 0.1257, 0.8774, 0.3917], ["Si", 0.3785, 0.6189, 0.3888], ["Si", 0.6287, 0.3783, 0.3892], ["Si", 0.8759, 0.1206, 0.3805], ["Si", 0.6257, 0.8774, 0.3816], ["Si", 0.8741, 0.6286, 0.3835], ["Si", 0.002, 0.2516, 0.3419], ["Si", 0.2503, 0.9968, 0.3447], ["Si", 0.0027, 0.7569, 0.3433], ["Si", 0.2494, 0.4983, 0.3439], ["Si", 0.5043, 0.251, 0.3439], ["Si", 0.7497, 0.9989, 0.3392], ["Si", 0.4958, 0.7466, 0.3432], ["Si", 0.7488, 0.4992, 0.3431], ["Si", 0.125, 0.125, 0.2998], ["Si", 0.375, 0.375, 0.2998], ["Si", 0.125, 0.625, 0.2998], ["Si", 0.375, 0.875, 0.2998], ["Si", 0.625, 0.125, 0.2998], ["Si", 0.875, 0.375, 0.2998], ["Si", 0.625, 0.625, 0.2998], ["Si", 0.875, 0.875, 0.2998], ["Si", 0.0, 0.0, 0.257], ["Si", 0.25, 0.25, 0.257], ["Si", 0.0, 0.5, 0.257], ["Si", 0.25, 0.75, 0.257], ["Si", 0.5, 0.0, 0.257], ["Si", 0.75, 0.25, 0.257], ["Si", 0.5, 0.5, 0.257], ["Si", 0.75, 0.75, 0.257], ["Si", 0.125, 0.375, 0.2141], ["Si", 0.375, 0.125, 0.2141], ["Si", 0.125, 0.875, 0.2141], ["Si", 0.375, 0.625, 0.2141], ["Si", 0.625, 0.375, 0.2141], ["Si", 0.875, 0.125, 0.2141], ["Si", 0.625, 0.875, 0.2141], ["Si", 0.875, 0.625, 0.2141], ["Si", 0.0, 0.25, 0.1713], ["Si", 0.25, 0.0, 0.1713], ["Si", 0.0, 0.75, 0.1713], ["Si", 0.25, 0.5, 0.1713], ["Si", 0.5, 0.25, 0.1713], ["Si", 0.75, 0.0, 0.1713], ["Si", 0.5, 0.75, 0.1713], ["Si", 0.75, 0.5, 0.1713], ["Si", 0.125, 0.125, 0.1285], ["Si", 0.375, 0.375, 0.1285], ["Si", 0.125, 0.625, 0.1285], ["Si", 0.375, 0.875, 0.1285], ["Si", 0.625, 0.125, 0.1285], ["Si", 0.875, 0.375, 0.1285], ["Si", 0.625, 0.625, 0.1285], ["Si", 0.875, 0.875, 0.1285], ["Si", 0.0017, 0.0013, 0.0871], ["Si", 0.2472, 0.2582, 0.0859], ["Si", 0.9915, 0.5, 0.0862], ["Si", 0.256, 0.7458, 0.0869], ["Si", 0.5023, 0.0045, 0.0828], ["Si", 0.7556, 0.2451, 0.0835], ["Si", 0.5039, 0.4924, 0.0833], ["Si", 0.7427, 0.7538, 0.0852], ["Si", 0.1116, 0.3752, 0.0433], ["Si", 0.38, 0.1444, 0.0431], ["Si", 0.1356, 0.8788, 0.0483], ["Si", 0.3461, 0.5929, 0.0449], ["Si", 0.6354, 0.3708, 0.0391], ["Si", 0.8807, 0.116, 0.0397], ["Si", 0.6256, 0.8769, 0.0374], ["Si", 0.8645, 0.6237, 0.0442], ["Si", 0.0292, 0.2185, 0.9982], ["Si", 0.2432, 0.0232, 0.0073], ["Si", 0.0059, 0.7505, 0.0119], ["Si", 0.1908, 0.5266, 0.9973], ["Si", 0.5155, 0.2465, 0.9946], ["Si", 0.8033, 0.9532, 0.9974], ["Si", 0.5279, 0.7522, 0.9853], ["Si", 0.7154, 0.5353, 0.9974], ["O", 0.1082, 0.6524, 0.9914], ["O", 0.1755, 0.9854, 0.6132], ["O", 0.8319, 0.454, 0.8662], ["O", 0.1313, 0.1109, 0.9932], ["Ge", 0.3419, 0.2377, 0.7002], ["Ge", 0.1113, 0.3688, 0.9232], ["Ge", 0.6508, 0.7434, 0.8139], ["Ge", 0.9307, 0.3698, 0.4947], ["O", 0.9663, 0.15, 0.7397], ["O", 0.2318, 0.193, 0.469], ["O", 0.8529, 0.9305, 0.616], ["Ge", 0.2926, 0.0066, 0.8084], ["O", 0.7614, 0.8898, 0.5312], ["O", 0.9113, 0.3837, 0.6646], ["O", 0.6989, 0.0796, 0.7604], ["O", 0.1269, 0.6249, 0.4425], ["Ge", 0.4334, 0.4313, 0.6288], ["Ge", 0.2905, 0.9849, 0.651], ["O", 0.8553, 0.3735, 0.5424], ["O", 0.3819, 0.8442, 0.8964], ["O", 0.784, 0.0055, 0.9492], ["O", 0.4147, 0.8896, 0.6355], ["O", 0.8317, 0.9482, 0.6999], ["O", 0.005, 0.8688, 0.8533], ["O", 0.377, 0.7365, 0.9761], ["Si", 0.3017, 0.2188, 0.8712], ["O", 0.4629, 0.2117, 0.7364], ["O", 0.5729, 0.1177, 0.9754], ["O", 0.5379, 0.5195, 0.737], ["O", 0.1345, 0.7291, 0.7406], ["Ge", 0.0551, 0.7622, 0.891], ["O", 0.3674, 0.3631, 0.4314], ["O", 0.3339, 0.5386, 0.6061], ["O", 0.9367, 0.6407, 0.6586], ["O", 0.5662, 0.7632, 0.8593], ["O", 0.1852, 0.0701, 0.7737], ["O", 0.3447, 0.1329, 0.6585], ["O", 0.9568, 0.0489, 0.4741], ["O", 0.7763, 0.8356, 0.8228], ["O", 0.9222, 0.7231, 0.5769], ["O", 0.0684, 0.548, 0.5957], ["O", 0.2639, 0.8512, 0.8128], ["Ge", 0.5355, 0.073, 0.7528], ["O", 0.192, 0.2475, 0.7202], ["O", 0.5753, 0.4377, 0.8692], ["O", 0.233, 0.721, 0.5588], ["O", 0.2257, 0.2528, 0.9127], ["Ge", 0.8768, 0.5339, 0.9119], ["O", 0.1269, 0.8392, 0.935], ["O", 0.6799, 0.7316, 0.4678], ["O", 0.5664, 0.5211, 0.642], ["O", 0.9593, 0.691, 0.7978], ["O", 0.8386, 0.2723, 0.4638], ["Si", 0.7931, 0.0059, 0.6549], ["O", 0.9066, 0.845, 0.9882], ["O", 0.0038, 0.4897, 0.9391], ["O", 0.6989, 0.3628, 0.7883], ["Ge", 0.7817, 0.2928, 0.6562], ["O", 0.5851, 0.8002, 0.9411], ["O", 0.6637, 0.7403, 0.5965], ["O", 0.7033, 0.2992, 0.6082], ["O", 0.5615, 0.7709, 0.7697], ["O", 0.2642, 0.0816, 0.856], ["Ge", 0.542, 0.8954, 0.6694], ["O", 0.503, 0.484, 0.4828], ["O", 0.5331, 0.9566, 0.4748], ["O", 0.6049, 0.2834, 0.523], ["Si", 0.2116, 0.2708, 0.5129], ["Ge", 0.8531, 0.0351, 0.7459], ["Ge", 0.5251, 0.6767, 0.726], ["O", 0.0139, 0.9621, 0.5498], ["Ge", 0.2073, 0.6298, 0.6036], ["O", 0.1617, 0.52, 0.8018], ["O", 0.8626, 0.8667, 0.4399], ["O", 0.2823, 0.9557, 0.5305], ["Ge", 0.8879, 0.018, 0.5224], ["O", 0.9303, 0.507, 0.4672], ["O", 0.4894, 0.9649, 0.7154], ["Si", 0.9224, 0.8308, 0.8127], ["O", 0.6008, 0.7512, 0.6836], ["O", 0.1761, 0.1762, 0.5507], ["O", 0.1882, 0.6841, 0.8765], ["O", 0.6486, 0.1305, 0.4403], ["O", 0.6878, 0.2272, 0.9067], ["O", 0.0865, 0.3493, 0.5035], ["O", 0.8059, 0.5302, 0.6032], ["O", 0.6945, 0.5931, 0.8085], ["Ge", 0.5505, 0.3144, 0.9029], ["Ge", 0.1632, 0.02, 0.5602], ["O", 0.4522, 0.031, 0.7978], ["O", 0.3059, 0.7659, 0.4729], ["Ge", 0.4879, 0.398, 0.5337], ["Ge", 0.0696, 0.61, 0.7689], ["Ge", 0.2865, 0.8331, 0.9407], ["O", 0.3697, 0.6863, 0.7141], ["O", 0.4601, 0.3343, 0.5872], ["Ge", 0.6729, 0.4316, 0.7381], ["O", 0.9123, 0.6896, 0.9004], ["Ge", 0.3295, 0.8032, 0.5256], ["Ge", 0.6585, 0.0842, 0.9295], ["O", 0.5872, 0.6183, 0.9959], ["O", 0.3277, 0.3581, 0.5212], ["Si", 0.1051, 0.1861, 0.7571], ["O", 0.0064, 0.2647, 0.9508], ["O", 0.1861, 0.7148, 0.6493], ["O", 0.6814, 0.3145, 0.6993], ["O", 0.0778, 0.4003, 0.8687], ["Ge", 0.3116, 0.7086, 0.8382], ["O", 0.7525, 0.5202, 0.9479], ["O", 0.4483, 0.2142, 0.8799], ["O", 0.0239, 0.5021, 0.7317], ["Ge", 0.9111, 0.5202, 0.6938], ["Ge", 0.6076, 0.8373, 0.5008], ["Si", 0.5332, 0.8536, 0.8971], ["O", 0.5846, 0.9915, 0.8926], ["Ge", 0.7339, 0.2732, 0.5547], ["Ge", 0.7969, 0.8184, 0.5829], ["O", 0.5824, 0.5276, 0.5529], ["Ge", 0.7011, 0.4546, 0.8347], ["O", 0.4952, 0.3416, 0.9544], ["O", 0.9376, 0.9367, 0.7777], ["O", 0.3161, 0.972, 0.9661], ["Si", 0.9349, 0.6049, 0.6083], ["O", 0.0777, 0.2897, 0.7928], ["O", 0.7769, 0.5465, 0.7221], ["O", 0.2814, 0.3226, 0.8341], ["Ge", 0.2344, 0.7583, 0.6996], ["O", 0.2258, 0.4562, 0.9545], ["O", 0.6462, 0.9961, 0.6466], ["O", 0.8018, 0.1264, 0.548], ["O", 0.2312, 0.919, 0.6968], ["O", 0.4912, 0.7865, 0.5341], ["O", 0.8411, 0.145, 0.6552], ["Ge", 0.6507, 0.5752, 0.5987], ["O", 0.3723, 0.3786, 0.676], ["Si", 0.1477, 0.3837, 0.8244]]}, "definitions": "The barrier for holes is the channel's valence edge less the insulator's, and that for electrons is the insulator's conduction edge less the channel's. By our own rule, the glass's valence edge passes over one filled level for every 20 anions, which in oxides usually puts it 0.2 to 0.7 eV under the highest, and with nitrogen can put it further. Its conduction edge passes over up to as many empty levels that are spread over fewer than ten atoms.", "notes_on_the_results": {"why_null": "Most of this design's stacks have no gap, so charge can cross their interfaces and pin the line-up. The mean barriers are left null, as are those of each stack with no gap."}, "run_times": ["r²SCAN and HSE06 on the channel's crystal in our DFT code (8 atoms): 26 s on 16 vCPUs (Intel Xeon).", "melt, quench and vibrations of the glass with PET-MAD, 6 runs (120 atoms): 2,340 to 3,196 s each on 4 vCPUs (AMD EPYC).", "r²SCAN relaxation of the glass in our DFT code, 6 runs (120 atoms): 107 to 389 s each on 16 vCPUs (AMD EPYC, Intel Xeon).", "levels of the glass in our DFT code, once with HSE06 and twice with dielectric-dependent PBE0, 6 runs (120 atoms): 426 to 855 s each on 16 vCPUs (AMD EPYC, Intel Xeon).", "melt and quench of the insulator on the channel with PET-MAD, 10 runs (224 atoms): 963 to 1,662 s each on 16 vCPUs (AMD EPYC, Intel Xeon).", "r²SCAN relaxation of the stack in our DFT code, 10 runs (224 atoms): 125 to 294 s each on 16 vCPUs (AMD EPYC, Intel Xeon)."]}